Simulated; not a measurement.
{"formula": "BiRhIrO6", "space_group": "P4_2nm", "property": "Mössbauer parameters", "of": {"nucleus": "193Ir"}, "method": {"name": "r²SCAN", "program": "dft", "known_error": "These runs use the DFT code's usual PAW data, as the ground state did."}, "notes": ["The hyperfine field rests on the calculated magnetic order, leaves out its orbital and dipolar parts, which can be as large, and isn't given as a value. It has hardly been tested at this nucleus, and may be several times off.", "Spin–orbit coupling is left out, which can move the gradients at and beside Bi and Ir. In our tests it moved some heavy elements' by next to nothing, and Bi's in Bi₂Se₃ by over half.", "The gradients are those of the magnetic state, whose order, uneven filling of the orbitals or slight distortion can give a site a gradient or an asymmetry that the structure's symmetry forbids.", "The gradient at Ir depends on how its open d shell is filled, which spin–orbit coupling, left out here, can change. In our tests on four salts of Fe with nearly degenerate d orbitals, the splittings were mostly 1.6 to 3 times too large.", "The remaining notes are on the crystal's structure and ground state.", "Without a U, r²SCAN can turn an insulating oxide or halide with moments into a metal.", "The magnetic orders were compared without spin–orbit coupling, which is strong on Ir, and can change which is lowest.", "r²SCAN can give a metal moments that are too large, or that the real one lacks, and can choose the wrong order."], "caution": "The crystal's structure or ground state is in some doubt; see the notes after the results.", "structure": {"cell": {"a": 4.695, "c": 9.712}, "sites": [["Bi", "2a", 0, 0, 0], ["Rh", "2a", 0, 0, 0.333], ["Ir", "2a", 0, 0, 0.6679], ["O", "4c", 0.1752, 0.1752, 0.5014], ["O", "4c", 0.1974, 0.1974, 0.8227], ["O", "4c", 0.2058, 0.2058, 0.1775]], "relaxed_in": "r²SCAN", "starting_structure": "a calculated one from the Alexandria database"}, "values": {"sites": {"Ir": {"isomer_shift_mm_per_s": -0.63, "quadrupole_splitting_mm_per_s": -2.45, "Vzz_1e21_V_per_m2": -14.7, "asymmetry": 0.7, "Vzz_axis": "along c", "contact_hyperfine_field_T": null}}}, "ground_state": {"method": "r²SCAN", "program": "dft", "energy_above_hull_meV_per_atom": 91, "magnetic_order": "antiferromagnetic", "kind_of_order_is_decided_in_this_method": false}, "notes_on_the_results": {"notes": ["The parameters are for atoms at rest. Velocities are for the γ ray of 73 keV. The splitting has the sign of eQVzz, for the ground level's tabulated quadrupole moment Q of +751 mb (Stone, IAEA, INDC(NDS)-0833, 2021).", "At Ir the calculation gives a contact hyperfine field of size 31.8 T.", "By Löwdin's projections in the DFT code, Ir's d orbitals hold 6.88 electrons, and dxy + dx²−y² − (dxz + dyz)/2 − dz² is −0.05, with z along the axis of Vzz. These counts move charge from anions to cations, so they compare only between sites with like neighbours, and to about 0.03 electron. A positive imbalance makes Vzz more positive, but uneven p orbitals, which aren't counted, often outweigh it.", "The isomer shift is against Ir metal, from the density at the nucleus by a straight line that is fitted to the measured shifts of 7 sites. So few sites make the known error itself unsure, and five of them are complex ions, which we calculated in salts of our own choice.", "The remaining notes are on the crystal's structure and ground state.", "The magnetic order is undecided, since the lowest states are too close to rank with confidence."]}, "run_times": {"this_property": ["r²SCAN single point with electric field gradients (18 atoms, 968 k-points, spin-polarised): 17 min on 4 vCPUs (Intel Xeon).", "r²SCAN single point with electric field gradients on a coarser k-mesh as a check (18 atoms, 432 k-points, spin-polarised): 3.1 min on 4 vCPUs (Intel Xeon).", "r²SCAN single point (18 atoms, 432 k-points, spin-polarised): 2.4 min on 16 vCPUs (Intel Xeon).", "Together these used 2.0 vCPU-hours."]}}